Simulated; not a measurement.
{"formula": "WCrRhIr", "space_group": "Pmmm", "property": "optical response and colour of a metal", "method": {"name": "r²SCAN", "program": "dft", "known_error": "In our tests on 21 metals, its reflectance near 633 nm missed the measured one by 4 percentage points in the median, but by 19 to 28 in copper, TiN and AuAl₂, and in an earlier test by 38 in VN."}, "notes": ["The spectrum is that of independent particles, without local fields or spin–orbit coupling. The free electrons' damping isn't calculated, but taken as 0.1 eV. The transitions between bands are smeared by 0.1 eV, and their lifetimes, which would smooth peaks and dips, are left out.", "A reflectance is a flat surface's at normal incidence, and the colour is that of its mirror reflection in daylight. They and ε are means over polarisations. The film is free-standing and has that mean ε, and the sunlight is AM1.5G. The sphere is far smaller than the wavelength, and a value for a range is a mean over photon energy.", "These are the figures of the magnetic order that is given, and can change much with that order. The plasma energy and colour can be far off if the moments are false.", "The lowest plasmon is taken as the first energy at which ε₁ rises through zero with an ε₂ under 2, or under 5 if that zero is sharp.", "The remaining notes are on the crystal's structure and ground state.", "r²SCAN puts the magnetic metals Cr, Fe and Co too low in energy beside many of their compounds, so one that has been made can seem unstable, most of all where that element is among its competing phases.", "r²SCAN can give a metal moments that are too large, or that the real one lacks, and can choose the wrong order."], "structure": {"cell": {"a": 3.781, "b": 3.83, "c": 3.863}, "sites": [["W", "1a", 0, 0, 0], ["Cr", "1g", 0, 0.5, 0.5], ["Rh", "1d", 0.5, 0, 0.5], ["Ir", "1f", 0.5, 0.5, 0]], "relaxed_in": "r²SCAN", "starting_structure": "a calculated one from the Alexandria database"}, "values": {"unscreened_plasma_energy_of_free_electrons_eV": 5.05, "least_unscreened_plasma_energy_over_polarisations_eV": 4.61, "polarisation_of_plasmon_and_onset": "along a", "lowest_plasmon_eV": null, "interband_onset_eV": null, "reflectance_percent": {"450 nm": 63, "550 nm": 62, "633 nm": 64, "650 nm": 64}, "permittivity_at_633_nm": {"ε1": 1.1, "ε2": 41}, "interband_ε2": {"0.5 eV": 36, "0.75 eV": 49, "1 eV": 63, "1.25 eV": 55, "1.5 eV": 51, "2 eV": 40, "3 eV": 27, "5 eV": 11}, "colour_CIELAB": {"L*": 83, "a*": 0, "b*": 0, "C*": 1}, "sunlight_absorbed_by_an_opaque_piece_percent": 35, "daylight_through_a_10_nm_film_percent": 11, "width_of_hyperbolic_range_eV": 0.0, "absorption_of_a_small_sphere_in_water_um2_per_um3": {"400 to 700 nm": 7.9, "700 to 1350 nm": 2.7}, "mean_interband_ε2_from_800_to_2500_nm": 53}, "ground_state": {"method": "r²SCAN", "program": "dft", "energy_above_hull_meV_per_atom": 65, "magnetic_order": "antiferromagnetic"}, "notes_on_the_results": {"notes": ["The free electrons' plasma energy is 5.05 eV (5.6 along a, 5.0 along b and 4.6 along c). The plasmon is given for light polarised along a, where the crystal conducts best. That polarisation's ε₁ first rises through zero at 0.71 eV, but with an ε₂ of 40 that is too damped to count as a plasmon. That polarisation has no plasmon up to 24 eV.", "Up to 8 eV, the mean ε₂ of the transitions between bands has a local peak of 63 at 1.0 eV. For light polarised along a, the ε₂ of the transitions between bands is already over 1 at 0.3 eV, the lowest energy that is looked at, so no onset is given.", "At 633 nm, by axis, ε is 6.0 + 38i along a, −0.63 + 45i along b and −2.1 + 39i along c. Depending on the polarisation, it reflects 61% along a, 66% along b and 65% along c, a contrast of 4 points by the unrounded values.", "The absorption of a small sphere of it in water has no strong, clear peak between 0.5 and 5 eV, but rises to 40 μm² per μm³ by 5 eV. The sphere's plasmon needs ε₁ near −3.5 and a small ε₂.", "From 1.56 eV to 2.40 eV, ε₁ is negative for one polarisation and positive for another, and that is the widest of several such stretches. But to count as hyperbolic it has to be larger in size than ε₂ in both, and no such range is 0.05 eV wide. Within that stretch it comes nearest at 2.07 eV, where ε is 3.2 + 37i along a, −3.6 + 41i along b and −0.56 + 36i along c."]}, "run_times": {"this_property": ["r²SCAN single point with independent-particle optics (8 atoms, 9×9×9 k-mesh, 139 bands, k·p interpolation between the k-points, spin-polarised): 1.7 min on 16 vCPUs (AMD EPYC)."]}}